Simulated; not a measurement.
{"series": "Sc(Me-amd)Cp2* (Me-amd is N,N'-dimethylacetamidinate, C4H9N2) (Cp is cyclopentadienyl, C5H5), on the clean faces of conductors", "what_changes": "the face", "about": "These values are gathered from the members' own records, and the series may have further members that aren't given here. A pair of members is compared in the methods that have both. The methods disagree on it if two put it in opposite orders, each by more than any stated margin, and it's otherwise too close to tell if one is within that margin. Signs are counted likewise. A percentage is null where the mean size is within the margin. Agreement between methods doesn't show that they're right.", "quantities": [{"quantity": "the energy of Sc(Me-amd)Cp2(g) → Sc(Me-amd)Cp2*, in eV", "methods_and_checks": ["Plane-wave PAW DFT. rev-vdW-DF2 made the structures and vibrations, from starts that learned potentials proposed, and r²SCAN+rVV10, optB88-vdW and RPBE are single points on those structures. optB88-vdW is close kin to rev-vdW-DF2, so their agreement shows little, and RPBE has no dispersion, so it binds large fragments too weakly. A star marks what is adsorbed. Each fragment is alone in its cell on a clean face, where a film that grows is crowded and rough. Energies are electronic, with no zero-point energy unless they say so. Against 9 binding energies of H, O and small molecules on Ru, Rh and Ir, derived from measurements, the mean absolute error was 0.33 eV (29% of the mean size) in rev-vdW-DF2, 0.49 (43%) in r²SCAN+rVV10, 0.33 (29%) in optB88-vdW and 0.29 (25%) in RPBE. In rev-vdW-DF2, all of them were too strong. RPBE's error is mostly that of NH₃ and two alkanes, which it binds too weakly or not at all. In rev-vdW-DF2, 7 differences between them of over 0.2 eV (0.61 on average) were 25% off, and 100% had the right sign. So rev-vdW-DF2 missed our pass mark (0.2 eV and 25%, with differences under 50% off and 85% right in sign). Trends between faces are barely tested. No measured case had a halogen, a precursor or a large ligand, or was on Mo or a compound. In all 26 whole reactions that were checked against tabulated enthalpies (of metal halides, carbonyls and RuO₄), all four methods put the way from the gaseous precursor to the film too far uphill, by a mean 1.6 to 1.9 eV a molecule (47% to 57% of the mean size). Their spread doesn't show this error, and how it's shared among the steps is unknown."], "members": [{"member": "Al₃Sc(111)", "rev-vdW-DF2": -1.25, "r²SCAN+rVV10": -1.29, "optB88-vdW": -1.32, "RPBE": 0.13}, {"member": "ScSi(010)", "note": "It has a ring that lies on the slab, and holds its Sc by only one carbon, so it's well on the way to splitting. In DFT 1 of its 3 starts didn't stay whole, and the lowest of those became Sc(Me-amd)(Cp)* + (Cp)*, so this minimum may be a high and short-lived one, whose energy is no guide to how strongly the face binds it.", "rev-vdW-DF2": -2.62, "r²SCAN+rVV10": -2.67, "optB88-vdW": -2.8, "RPBE": 0.06}]}]}